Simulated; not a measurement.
{"formula": "SrCd3Br8", "space_group": "R-3m", "property": "relaxed structure and formation energy", "method": {"name": "r²SCAN+rVV10", "program": "dft", "known_error": "On layered crystals in our tests, it missed measured formation enthalpies by 0.08 eV per atom and volumes by 1.9% on average. Its competing phases and elements may have used any of our builds. Put on one zero, their energies agreed within 0.13 meV per atom in nine of ten, but about one magnetic run in fifty ended in another state."}, "notes": ["A learned potential took the relaxation's first steps, and DFT finished it. No distortion of lower symmetry was looked for, except any that an order of spins or orbitals brings, so the crystal may be unstable against one.", "The hull is built from a list of measured and predicted phases of these elements, in the same method. Most of those were relaxed by a learned potential and then loosely by DFT, which in a few left the potential's cell as it was.", "A label such as Br1 counts that element's sites, in the structure's order.", "The formation energy is relative to fcc Sr (ferromagnetic in r²SCAN+rVV10, unlike the real metal; the moments lower that metal by about 8 meV per Sr atom), hcp Cd and solid Br₂.", "Our list of phases has no other structure of this formula, so none was compared.", "The gap of a halide in r²SCAN+rVV10 is typically 25 to 35% too narrow, by our tests."], "structure": {"cell": {"a": 8.217, "c": 18.88}, "sites": [["Sr", "3a", 0, 0, 0], ["Cd", "9e", 0.5, 0, 0], ["Br", "6c", 0, 0, 0.2513], ["Br", "18h", 0.155, 0.845, 0.5827]], "relaxed_in": "r²SCAN+rVV10", "before_relaxation": {"source": "a calculated one from the Alexandria database", "space_group": "R-3m", "cell": {"a": 8.377, "c": 20.316}, "sites": [["Sr", "3a", 0, 0, 0], ["Cd", "9e", 0.5, 0, 0], ["Br", "6c", 0, 0, 0.2571], ["Br", "18h", 0.1553, 0.8447, 0.5883]]}}, "values": {"formation_energy_eV_per_atom": -1.354, "energy_above_hull_meV_per_atom": 38, "cohesive_energy_eV_per_atom": 2.84, "band_gap_eV": 3.31, "gap_is_direct": true, "least_direct_gap_eV": 3.31, "density_g_per_cm3": 4.8, "volume_Å3_per_atom": 30.67, "magnetic_order": "none", "dimensions_of_bonding": 2, "is_polar": false, "nearest_neighbours_Å": {"Cd–Br": 2.79, "Sr–Br": 2.99}, "neighbours": {"Sr": "6 Br at 2.99 Å [SrBr₆ octahedron, angles 85 to 95°]", "Cd": "6 Br (4 at 2.79 and 2 at 2.83 Å) [CdBr₆ octahedron, angles 86 to 94°]", "Br1": "3 Cd at 2.83 Å", "Br2": "2 Cd at 2.79 Å and 1 Sr at 2.99 Å"}, "lowest_mixture_of_other_formulas": [{"formula": "CdBr2", "space_group": "P6_3mc", "share_of_atoms": 0.75, "formation_energy_eV_per_atom": -1.048, "structure_is_from": "the Materials Project"}, {"formula": "SrBr2", "space_group": "P4/n", "share_of_atoms": 0.25, "formation_energy_eV_per_atom": -2.424, "structure_is_from": "the Materials Project"}], "energy_above_that_mixture_meV_per_atom": 38}, "notes_on_the_results": {"notes": ["Through its 6 Br, Sr shares edges with 6 Cd. Through its 6 Br, Cd shares edges with 2 Sr and 4 Cd.", "The strongest bonds, judged by their lengths, form layers, and the shortest contact between those is Br–Br at 3.82 Å.", "No moments survive from a start with parallel spins.", "The band gap is direct, at Γ. The valence bands are as high at a point near k = (0.2, 0.4, 1), to within 0.01 eV. Here k is in the reciprocal axes of the conventional cell."]}, "run_times": {"relaxation_and_ground_state": ["The learned potential PET-MAD, first guess at the structure, which DFT may not use (12 atoms): 11 s on 4 vCPUs (AMD EPYC).", "r²SCAN+rVV10 single point (12 atoms, 3×3×3 k-mesh, spin-polarised): 21 s on 4 vCPUs (Intel Xeon).", "r²SCAN+rVV10 relaxation (12 atoms, 3×3×3 k-mesh, 6 steps): 28 s on 4 vCPUs (Intel Xeon).", "r²SCAN+rVV10 relaxation (12 atoms, 5×5×5 k-mesh, 2 steps): 10 s on 16 vCPUs (Intel Xeon).", "r²SCAN+rVV10 single point with band energies (12 atoms, 3×3×3 k-mesh, bands at 42 k-points): 12 s on 16 vCPUs (Intel Xeon).", "r²SCAN+rVV10 single point with band energies (12 atoms, 3×3×3 k-mesh, bands at 24 k-points): 15 s on 4 vCPUs (Intel Xeon).", "Together these used 11 vCPU-minutes."]}}